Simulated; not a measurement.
{"material": "I4/mcm Ta₅Si₃(211) on I4₁md TaP(103)", "family": "joints between two conductors", "design": {"substrate": "TaP", "film": "Ta5Si3", "fit": 1}, "method": "One abrupt interface between two stoichiometric slabs in vacuum, at 0 K, with the film strained to the substrate. Indices are on the axes of each space group's standard setting. Each crystal was relaxed beforehand in r²SCAN+rVV10 in VASP. The learned potential PET-MAD ranked its faces and endings, and with D3 chose the arrangement, and but for magnetic metals and some other magnets set the film's thinning and inner displacements and each slab's far face, which DFT holds as they are. r²SCAN+rVV10 in our DFT code (PAW, 480 eV, dipole correction) relaxed up to 6 Å on each side of the interface, and the same atoms of each slab alone, for up to three pairs of endings. The values are those of the pair with the highest work of separation less the cost of its two cuts, which is the potential's less what the bare slabs gain in DFT.", "check_against_measurements": {"summary": "The works were compared with published values for 30 pairs. The 6 pairs of solid elements, whose values rest on estimated surface energies, were 0.27 J/m² off (root mean square), but the 24 of a metal on a carbide, nitride or boride, mostly measured as liquid drops and then raised by 28% (the median by which the solid metals' calculated surface energies exceed their liquids' measured surface tensions), were 1.3 J/m² too high on average, and their differences hardly beat predicting none (1.15 against 1.26 J/m²). The work functions of 41 faces, nearly all of elements, were 0.31 eV off, and 0.11 eV too low on average. Works between other compounds, and the distance, are unchecked. About a fifth of the library was added after this comparison: most of its magnets, ordered alloys and semimetals, every crystal of over 24 atoms, and those with Pr, Nd or a noble gas.", "properties": {"work of separation": {"bar": "missed, with an error in a change of 1.18 J/m², against a bar of 0.45 and 1.44 for predicting no change", "least_change_taken_as_resolved": "1.45 J/m²"}, "contact potential": {"bar": "missed, with an error in a change of 0.41 eV, against a bar of 0.30 and 0.82 for predicting no change", "least_change_taken_as_resolved": "0.45 eV"}}}, "warnings": ["Nothing tests how far the two crystals would react in time, or whether this interface could be grown. Other faces, endings or oxygen contents can give very different values."], "caution": "Some of these results are doubtful; see the notes after them.", "substrate": {"formula": "TaP", "space_group": "I4_1md", "lattice_lengths_A": [3.318, 3.318, 11.35], "face": "(103)", "cells_in_the_ending": 1, "outer_planes_before_relaxing": "P, TaP at 0.6 Å, Ta at 1.2 Å, P at 2.5 Å", "on_the_relaxed_bare_face": "each element's outermost atom lies at a depth of 0.0 Å for P and 0.8 Å for Ta", "bare_work_function_eV": 4.96}, "film": {"formula": "Ta5Si3", "space_group": "I4/mcm", "lattice_lengths_A": [9.935, 9.935, 5.081], "face": "(211)", "cells_in_the_ending": 1, "outer_planes_before_relaxing": "TaSi₂, Ta₃ at 0.7 Å, Ta₃ at 1.5 Å, TaSi₂ at 2.0 Å", "on_the_relaxed_bare_face": "each element's outermost atom lies at a depth of 0.0 Å for Si and 0.1 Å for Ta", "note": "The lattice lengths are the unstrained crystal's, and the bare levels the strained film's.", "bare_work_function_eV": 4.46}, "fit": "1 cell of Ta₅Si₃(211) on 3 of TaP(103), with [1-1-1] along [3-1-1], in 75.1 Å² and 124 atoms; the film is strained by +4.5% and −4.1% in the plane and +0.6% along its normal", "values": {"work_of_separation_J_per_m2": 3.4, "shortest_distance_across_A": 2.29, "contact_potential_eV": -0.51}, "standard_errors": {}, "definitions": {"work_of_separation_J_per_m2": "The energy to part the interface into two relaxed slabs, with the film still strained.", "shortest_distance_across_A": "The shortest distance between an atom of the substrate and one of the film.", "contact_potential_eV": "The film's work function less the substrate's, on the bare faces that join."}, "search": ["the learned potential PET-MAD, with D3's dispersion, relaxed 48 placings of 3 pairs of endings, and has a work of separation of 3.69 J/m² for this one", "TaP ends, before relaxing and in one cell of its face, in P, TaP at 0.6 Å, Ta at 1.2 Å, P at 2.5 Å", "Ta₅Si₃ ends, before relaxing and in one cell of its face, in TaSi₂, Ta₃ at 0.7 Å, Ta₃ at 1.5 Å, TaSi₂ at 2.0 Å"], "other_endings": ["in the same DFT with Ta₅Si₃ ending in Ta₂Si₂, TaSi₂ at 0.8 Å, Ta₃ at 1.3 Å, Ta₃ at 2.1 Å, which ranks 0.28 J/m² behind: contact potential −0.71 eV and work of separation 3.13 J/m², with a bare work function of 4.25 eV for Ta₅Si₃ and Si–P nearest across (its joined cell's furthest atom, of Si, moved 0.49 Å)", "in the same DFT with Ta₅Si₃ ending in TaSi, TaSi₂ at 0.7 Å, Ta₃ at 1.3 Å, Ta₃ at 2.0 Å (the cut goes through a plane of Ta₂Si₂, and leaves it partly filled, with TaSi), which ranks 0.37 J/m² behind: contact potential −0.58 eV and work of separation 2.95 J/m², with a bare work function of 4.39 eV for Ta₅Si₃ and Si–P nearest across (its joined cell's furthest atom, of P, moved 0.58 Å)"], "bonding": "shortest distance across 2.29 Å (Si–P, the film's atom first); contacts within 1.17 times their covalent radii and 0.7 Å of both atoms' shortest: Si–P 1.3 per nm² at 2.29 Å, Ta–P 13.3 per nm² at 2.43–2.85 Å, Si–Ta 4.0 per nm² at 2.51–2.65 Å, Ta–Ta 5.3 per nm² at 2.88–3.13 Å", "structure": {"cell_A": [[1.659, 7.548, 0.0], [-9.953, 0.0, 0.0], [0.0, 0.0, 38.4]], "symbols": "Ta Ta P P Ta Ta P P Ta Ta P P Ta Ta P P Ta Ta P P Ta Ta P P Ta Ta P P Ta Ta P P Ta Ta P P Ta Ta P P Ta Ta P P Ta Ta P P Ta Ta P P Ta Ta P P Ta Ta P P Ta Si Si Ta Si Ta Si Ta Ta Ta Ta Ta Ta Ta Si Si Ta Si Si Ta Si Ta Si Ta Ta Ta Ta Ta Ta Ta Si Si Ta Si Si Ta Si Ta Si Ta Ta Ta Ta Ta Ta Ta Si Si Ta Si Si Ta Si Ta Si Ta Ta Ta Ta Ta Ta Ta Si Si", "substrate_atoms": 60, "positions_from_the_learned_potential_A": [[-4.98, 2.23, 7.1], [-4.98, 5.57, 7.46], [-6.64, 0.38, 6.91], [-6.64, 3.84, 7.85], [-4.98, 0.15, 9.03], [-4.98, 3.34, 9.77], [-4.98, 5.9, 9.82], [-6.64, 1.52, 10.4], [-6.64, 5.47, 11.65], [-4.98, 1.15, 12.27], [-4.98, 3.67, 12.27], [-4.97, 6.89, 12.93], [-6.63, 3.24, 14.11], [-6.63, 6.5, 14.8], [-4.99, 1.44, 14.79], [-4.98, 4.7, 15.34], [-6.66, 1.01, 16.68], [-6.68, 4.21, 17.08], [-6.69, 6.82, 17.35], [-4.99, 2.48, 17.72], [-1.66, 2.23, 7.1], [-1.66, 5.57, 7.46], [-3.32, 0.38, 6.91], [-3.32, 3.84, 7.85], [-1.66, 0.15, 9.03], [-1.66, 3.34, 9.77], [-1.66, 5.9, 9.82], [-3.32, 1.52, 10.4], [-3.32, 5.47, 11.65], [-1.66, 1.15, 12.27], [-1.66, 3.67, 12.27], [-1.68, 6.89, 12.91], [-3.33, 3.25, 14.14], [-3.33, 6.51, 14.85], [-1.69, 1.46, 14.75], [-1.66, 4.71, 15.33], [-3.31, 1.05, 16.66], [-3.34, 4.29, 17.13], [-3.31, 6.82, 17.59], [-1.62, 2.7, 17.86], [-8.29, 2.23, 7.1], [-8.3, 5.57, 7.46], [0.0, 0.38, 6.91], [-0.0, 3.84, 7.85], [-8.29, 0.15, 9.03], [-8.29, 3.34, 9.77], [-8.29, 5.9, 9.82], [-0.0, 1.52, 10.4], [0.0, 5.47, 11.65], [-8.29, 1.15, 12.27], [-8.29, 3.67, 12.27], [-8.28, 6.9, 12.89], [-0.0, 3.24, 14.11], [0.01, 6.49, 14.72], [-8.27, 1.45, 14.76], [-8.29, 4.69, 15.28], [-0.01, 1.06, 16.54], [0.05, 4.29, 17.1], [-0.01, 6.79, 17.14], [-8.42, 2.46, 17.97], [-5.07, 6.6, 31.36], [-4.64, 4.0, 31.43], [-0.97, 4.0, 31.49], [-0.23, 1.48, 31.29], [-7.69, 6.39, 31.03], [-8.16, 3.76, 30.85], [-2.61, 7.54, 30.9], [-2.76, 2.19, 30.35], [-0.29, 6.39, 30.38], [-5.82, 2.0, 30.12], [-2.81, 5.07, 29.74], [-8.31, 0.78, 29.47], [-5.92, 5.05, 29.32], [-0.13, 3.4, 29.12], [-4.33, 7.15, 29.02], [-1.09, 0.88, 28.79], [-8.44, 5.91, 28.29], [-7.67, 3.19, 28.33], [-4.43, 3.14, 28.21], [-3.75, 0.49, 28.2], [-1.13, 5.5, 27.73], [-1.96, 2.98, 27.41], [-6.15, 6.75, 27.36], [-6.29, 1.34, 27.04], [-3.85, 5.52, 27.01], [-9.38, 1.26, 26.78], [-6.35, 4.25, 26.34], [-0.25, 7.51, 26.13], [0.54, 4.17, 26.1], [-3.79, 2.54, 25.74], [-7.92, 6.31, 25.73], [-2.98, 7.54, 25.45], [-2.01, 5.0, 24.94], [-1.33, 2.33, 24.93], [-8.0, 2.3, 24.85], [-5.67, 7.18, 24.84], [-4.7, 4.64, 24.33], [-5.54, 2.1, 24.04], [0.25, 5.87, 24.09], [-9.85, 0.46, 23.71], [-7.41, 4.7, 23.66], [-2.99, 0.36, 23.44], [0.04, 3.38, 23.0], [-3.82, 6.63, 22.74], [-3.02, 3.3, 22.75], [-7.39, 1.68, 22.37], [-1.52, 5.4, 22.4], [-6.51, 6.72, 21.99], [-5.49, 4.2, 21.63], [-4.94, 1.48, 21.57], [-1.54, 1.44, 21.58], [0.76, 6.32, 21.58], [-8.25, 3.84, 21.1], [-9.11, 1.26, 20.53], [-3.23, 5.01, 20.65], [-1.8, 7.14, 20.49], [-1.01, 3.71, 20.25], [-4.74, 7.2, 19.93], [-3.51, 2.54, 19.7], [-7.3, 5.72, 19.52], [-6.59, 2.55, 19.6], [-1.31, 0.64, 19.12], [-5.02, 4.71, 19.04], [0.03, 5.7, 19.18]], "relaxed_positions_A": [[-4.98, 2.23, 7.1], [-4.98, 5.57, 7.46], [-6.64, 0.38, 6.91], [-6.64, 3.84, 7.85], [-4.98, 0.15, 9.03], [-4.98, 3.34, 9.77], [-4.98, 5.9, 9.82], [-6.64, 1.52, 10.4], [-6.64, 5.47, 11.65], [-4.98, 1.15, 12.27], [-4.98, 3.67, 12.27], [-4.97, 6.89, 12.92], [-6.63, 3.25, 14.11], [-6.64, 6.5, 14.81], [-4.99, 1.46, 14.8], [-4.98, 4.7, 15.33], [-6.65, 1.03, 16.7], [-6.7, 4.24, 17.12], [-6.69, 6.82, 17.36], [-4.99, 2.52, 17.75], [-1.66, 2.23, 7.1], [-1.66, 5.57, 7.46], [-3.32, 0.38, 6.91], [-3.32, 3.84, 7.85], [-1.66, 0.15, 9.03], [-1.66, 3.34, 9.77], [-1.66, 5.9, 9.82], [-3.32, 1.52, 10.4], [-3.32, 5.47, 11.65], [-1.66, 1.15, 12.27], [-1.66, 3.67, 12.27], [-1.68, 6.89, 12.91], [-3.32, 3.27, 14.14], [-3.34, 6.52, 14.84], [-1.69, 1.47, 14.79], [-1.66, 4.72, 15.37], [-3.33, 1.08, 16.69], [-3.39, 4.34, 17.16], [-3.3, 6.86, 17.58], [-1.66, 2.77, 17.89], [-8.29, 2.23, 7.1], [-8.3, 5.57, 7.46], [0.0, 0.38, 6.91], [-0.0, 3.84, 7.85], [-8.29, 0.15, 9.03], [-8.29, 3.34, 9.77], [-8.29, 5.9, 9.82], [-0.0, 1.52, 10.4], [0.0, 5.47, 11.65], [-8.29, 1.15, 12.27], [-8.29, 3.67, 12.27], [-8.28, 6.9, 12.89], [-0.01, 3.26, 14.12], [0.0, 6.5, 14.75], [-8.28, 1.47, 14.78], [-8.29, 4.7, 15.28], [0.01, 1.1, 16.6], [0.11, 4.29, 17.15], [-0.04, 6.83, 17.16], [-8.39, 2.42, 18.03], [-5.05, 6.63, 31.43], [-4.61, 4.03, 31.5], [-0.94, 4.03, 31.56], [-0.2, 1.51, 31.36], [-7.66, 6.42, 31.1], [-8.14, 3.79, 30.92], [-2.58, 7.57, 30.97], [-2.73, 2.22, 30.42], [-0.26, 6.42, 30.45], [-5.79, 2.02, 30.19], [-2.78, 5.1, 29.81], [-8.29, 0.81, 29.54], [-5.89, 5.08, 29.39], [-0.1, 3.43, 29.19], [-4.31, 7.18, 29.09], [-1.06, 0.9, 28.86], [-8.41, 5.94, 28.36], [-7.64, 3.22, 28.4], [-4.4, 3.17, 28.28], [-3.73, 0.52, 28.27], [-1.11, 5.53, 27.8], [-1.93, 3.0, 27.48], [-6.12, 6.78, 27.43], [-6.27, 1.37, 27.11], [-3.82, 5.55, 27.08], [-9.35, 1.29, 26.85], [-6.32, 4.28, 26.41], [-0.23, 7.54, 26.2], [0.56, 4.2, 26.16], [-3.77, 2.56, 25.81], [-7.9, 6.34, 25.8], [-2.95, 7.56, 25.52], [-1.98, 5.03, 25.01], [-1.3, 2.36, 25.0], [-7.97, 2.33, 24.92], [-5.64, 7.2, 24.91], [-4.67, 4.67, 24.4], [-5.52, 2.12, 24.09], [0.26, 5.89, 24.15], [-9.82, 0.48, 23.76], [-7.38, 4.72, 23.71], [-2.97, 0.4, 23.5], [0.05, 3.39, 23.06], [-3.79, 6.67, 22.82], [-2.99, 3.34, 22.81], [-7.38, 1.68, 22.41], [-1.5, 5.44, 22.45], [-6.47, 6.73, 22.03], [-5.47, 4.19, 21.72], [-4.89, 1.49, 21.62], [-1.52, 1.48, 21.62], [0.77, 6.36, 21.62], [-8.2, 3.87, 21.19], [-9.08, 1.26, 20.54], [-3.23, 5.05, 20.7], [-1.78, 7.14, 20.51], [-1.02, 3.79, 20.28], [-4.7, 7.22, 19.96], [-3.48, 2.6, 19.75], [-7.29, 5.74, 19.55], [-6.58, 2.58, 19.66], [-1.32, 0.7, 19.12], [-5.02, 4.71, 19.11], [0.04, 5.76, 19.18]], "largest_force_eV_per_A": 0.025}, "notes_on_the_results": {"warnings": ["TaP has few states at its Fermi level, which its faces, strain or doping can therefore move, and it's calculated without spin–orbit coupling."]}, "run_times": ["structure search with the learned potential PET-MAD and D3 (124 atoms): 373 s on 16 vCPUs (AMD EPYC).", "r²SCAN+rVV10 relaxation of a slab in our DFT code, 7 runs (60 to 124 atoms): 55 to 538 s each on 16 vCPUs (AMD EPYC, Intel Xeon).", "r²SCAN+rVV10 single point of a slab in our DFT code, 3 runs (124 atoms): 185 to 350 s each on 60 vCPUs (AMD EPYC, Intel Xeon).", "r²SCAN+rVV10 single point of a slab in our DFT code, 4 runs (60 to 64 atoms): 112 to 224 s each on 16 vCPUs (AMD EPYC, Intel Xeon)."]}